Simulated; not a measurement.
{"formula": "ZnInAlTe3Se", "space_group": "P1", "property": "large polarons", "method": {"name": "r²SCAN+rVV10, by Fröhlich's model and Feynman's solution of it, from the band masses, the Born charges and the vibrations at Γ, with the response to a field in r²SCAN", "program": "dft", "known_error": "In our tests on six simple semiconductors and halides, the electrons' coupling lay within 20% of the value that follows from measurements in five (listed by Devreese, arXiv:cond-mat/0004497) and was half of it in CuCl (whose measured phonon we took from memory), and holes, edges of d or f bands and compounds of Pb, Bi or Po weren't tested."}, "notes": ["Spin–orbit coupling is left out. Where an edge is made of the levels of In or Te or Se, other than s levels, it can change that carrier's mass severalfold, and the other values change with the mass.", "Masses are in electron masses, at the polar phonons' energy from each band edge, and α is the Fröhlich coupling. The model leaves out short-range forces, which can trap a carrier whatever its α.", "Here k is in the reciprocal vectors of the cell that is given.", "The remaining notes are on the crystal's structure and ground state.", "The gap in r²SCAN+rVV10 is typically 20 to 30% too narrow, by our tests.", "With spin–orbit coupling a gap in r²SCAN+rVV10 is usually too narrow, so it needn't be nearer the real one than the gap without."], "structure": {"cell": {"a": 5.923, "b": 5.919, "c": 7.312, "alpha": 66.11, "beta": 66.42, "gamma": 89.5}, "sites": [["Zn", "1a", 0, 0, 0], ["In", "1a", 0.7546, 0.2362, 0.4863], ["Al", "1a", 0.5191, 0.4771, 0.0029], ["Te", "1a", 0.1608, 0.6351, 0.2533], ["Te", "1a", 0.3626, 0.401, 0.7401], ["Te", "1a", 0.9152, 0.8378, 0.7411], ["Se", "1a", 0.6182, 0.1055, 0.2369]], "relaxed_in": "r²SCAN+rVV10", "starting_structure": "a calculated one from the Open Quantum Materials Database"}, "values": {"electron_frohlich_coupling": 0.528, "electron_polaron_binding_meV": 13, "electron_polaron_mass_m_e": 0.46, "hole_frohlich_coupling": 0.623, "hole_polaron_binding_meV": 16, "hole_polaron_mass_m_e": 0.49, "mean_longitudinal_polar_phonon_meV": 26}, "ground_state": {"method": "r²SCAN+rVV10", "program": "dft", "energy_above_hull_meV_per_atom": 32, "magnetic_order": "none"}, "notes_on_the_results": {"notes": ["ε∞ is 7.76 and ε₀ is 10.6, and 1/ε∞ − 1/ε₀, as a mean over directions, is 0.0342. The longitudinal polar modes that screen most lie between 12 and 43 meV. One mean stands for them only roughly.", "Electrons, at the zone-boundary point k = (0, 0, 0.5): the conductivity mass is 0.42, and α uses ⟨√m⟩² = 0.42. Summed over the polar modes, α is 0.53, and with a mean phonon of 25 meV the length √(ħ/2mω) is 18.9 Å. The polaron is bound by 13.5 meV, and its mass is 0.46. Another valley at a point near k = (0.5, 0.5, 0.5), 0.09 eV further from the gap, is left out.", "Holes, at Γ: the conductivity mass is 0.41, and α uses ⟨√m⟩² = 0.58. Summed over the polar modes, α is 0.62, and with a mean phonon of 26 meV the length √(ħ/2mω) is 16.1 Å. The polaron is bound by 16.0 meV, and its mass is 0.49. With the band's anisotropy, the coupling adds to the polaron's mass, to first order, as α = 0.97 would in a round band. By direction and band, the masses run from about 0.12 to 12 or more, so one mass stands for them only roughly.", "Each band within 0.12 eV of an edge is calculated out to 0.4 Å⁻¹ from it, and interpolated smoothly between the calculated directions. The conductivity mass is from the carriers' mean squared speed in those bands, by Boltzmann's weights. Their kT is set to two fifths of the phonons' energy, so that a parabolic band's current would be carried at that energy.", "For the coupling and the range of masses, a band is taken as a parabola in each direction, which understates α and the polaron's mass where it flattens further out. Where it doesn't reach the phonons' energy, the parabola is fitted where it comes nearest to that, and is rough. In the coupling, a split-off band counts by its Boltzmann factor at 300 K, or is left out if it's over 0.04 eV away and flat in some direction. A polaron's mass is the conductivity mass times the factor that Feynman's whole solution gives for the ellipsoid that best fits its band."]}, "run_times": {"this_property": ["r²SCAN+rVV10 finite-difference Γ-point phonons with their ground state (7 atoms, 96 k-points): 3.6 min on 16 vCPUs (Intel Xeon).", "r²SCAN DFPT permittivity and Born charges with their ground state (7 atoms, 96 k-points, 245-point k-mesh for the density and further k-points of its own for the field's response): 3.6 min on 16 vCPUs (Intel Xeon).", "r²SCAN+rVV10 single point with band energies, 2 runs (7 atoms, 48 k-points, bands at 189 k-points): 21 to 24 s each on 16 vCPUs (Intel Xeon).", "r²SCAN+rVV10 single point with band energies, 3 runs (7 atoms, 48 k-points): from 22 s (bands at 37 k-points) to 26 s (bands at 51 k-points) on 4 vCPUs (Intel Xeon), summing to 73 s.", "r²SCAN+rVV10 single point with band energies, 2 runs (7 atoms, 48 k-points): 42 s (bands at 15 k-points) and 82 s (bands at 190 k-points) on 4 vCPUs (Intel Xeon).", "Together these used 2.3 vCPU-hours."]}}